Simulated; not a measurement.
{"formula": "K3CeSb2Te6", "space_group": "C2/m", "property": "electric field gradients and quadrupole couplings", "method": {"name": "r²SCAN+rVV10", "program": "dft", "known_error": "In our tests on 74 crystals, none a known magnet or with a U, 83 quadrupole couplings lay typically 10% from the measured ones, but small ones can be far off, and in four salts with nearly degenerate d orbitals Fe's Mössbauer splittings were mostly 1.6 to 3 times too large."}, "notes": ["The gradients are for atoms at rest. Vzz is the tensor's principal value of largest size. A coupling is the size of eQVzz/h, for the isotope's tabulated quadrupole moment Q (Stone, IAEA, INDC(NDS)-0833, 2021). A site's number counts its element's sites in the structure's order.", "Spin–orbit coupling is left out, which can move the gradients at and beside Ce, Sb and Te. In our tests it moved some heavy elements' by next to nothing, and Bi's in Bi₂Se₃ by over half.", "The gradients are those of the magnetic state, whose order, uneven filling of the orbitals or slight distortion can give a site a gradient or an asymmetry that the structure's symmetry forbids. Where it makes a site's atoms differ, the largest is given. An NQR line leaves out the hyperfine field of that order, which would split it.", "The remaining notes are on the crystal's structure and ground state.", "r²SCAN leaves the 4f electron of trivalent Ce at the Fermi level, which can make an insulator a metal. A partly filled 4f shell has several states in r²SCAN, and a calculation can end in one that is up to 0.1 eV per atom above the lowest.", "With spin–orbit coupling a gap in r²SCAN+rVV10 is usually too narrow, so it needn't be nearer the real one than the gap without.", "r²SCAN+rVV10 can choose the wrong magnetic order, or give one to a crystal that really has none."], "caution": "The crystal's structure or ground state is in some doubt; see the notes after the results.", "structure": {"cell": {"a": 7.846, "b": 13.594, "c": 8.527, "beta": 107.91}, "sites": [["K", "2a", 0, 0, 0], ["K", "4g", 0, 0.3357, 0], ["Ce", "2d", 0, 0.5, 0.5], ["Sb", "4h", 0, 0.1672, 0.5], ["Te", "4i", 0.2266, 0, 0.7113], ["Te", "8j", 0.2428, 0.328, 0.712]], "relaxed_in": "r²SCAN+rVV10", "starting_structure": "a calculated one from the Alexandria database"}, "values": {"sites": {"K1": {"Vzz_1e21_V_per_m2": -1.26, "asymmetry": 0.12, "isotope": "39K", "quadrupole_coupling_size_MHz": 1.84, "highest_NQR_line_MHz": 0.922}, "K2": {"Vzz_1e21_V_per_m2": -1.02, "asymmetry": 0.31, "isotope": "39K", "quadrupole_coupling_size_MHz": 1.49, "highest_NQR_line_MHz": 0.756}, "Ce": {"Vzz_1e21_V_per_m2": null}, "Sb": {"Vzz_1e21_V_per_m2": -1.67, "asymmetry": 0.07, "Vzz_axis": "at 56° to its shortest bond (to Te)", "isotope": "121Sb", "quadrupole_coupling_size_MHz": 21.9, "highest_NQR_line_MHz": 6.56}, "Te1": {"Vzz_1e21_V_per_m2": -25.8, "asymmetry": 0.18}, "Te2": {"Vzz_1e21_V_per_m2": -26.3, "asymmetry": 0.16}}}, "ground_state": {"method": "r²SCAN+rVV10", "program": "dft", "energy_above_hull_meV_per_atom": 8, "magnetic_order": "ferromagnetic", "kind_of_order_is_decided_in_this_method": false}, "notes_on_the_results": {"notes": ["In 10²¹ V/m², Vzz comes out as +2.86 (asymmetry 0.06) at Ce. That isn't given as a value, since the f shell may be partly filled, and this calculation can't be relied on for which of its orbitals are filled.", "The remaining notes are on the crystal's structure and ground state.", "The magnetic order is undecided, since the lowest states are too close to rank with confidence.", "The magnetic order is in doubt, since the runs that ranked the orders may have filled the orbitals differently.", "Beside the open 4f shell of trivalent Ce, the gap in r²SCAN+rVV10 usually opens at the 4f levels, and one of this size was typically a third of HSE06's in our tests."]}, "run_times": {"this_property": ["r²SCAN+rVV10 single point with electric field gradients, 2 runs (12 atoms, 100 k-points, spin-polarised): 49 to 59 s each on 16 vCPUs (Intel Xeon).", "r²SCAN+rVV10 single point (12 atoms, 100 k-points, spin-polarised): 97 s on 16 vCPUs (Intel Xeon).", "Together these used 55 vCPU-minutes."]}}